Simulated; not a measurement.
{"formula": "ZnSiP2", "space_group": "I-42d", "property": "relaxed structure and ground state", "method": {"name": "optB88-vdW", "program": "VASP 6.6.1", "in_general": "The crystal is relaxed with density functional theory in VASP, a plane-wave PAW code, using optB88-vdW, a nonlocal van der Waals functional, with spin. DFT starts from a learned potential's guess (PET-MAD or PET-OMat) where that lies near the starting structure, and from the starting structure too where the guess goes far. A few collinear magnetic orders are tried wherever a moment survives, and the relaxation keeps the starting symmetry unless such an order lowers it. All this is at 0 K, for perfectly ordered crystals, without zero-point energy, spin–orbit coupling or a Hubbard U. VASP gives the energies, forces and stresses, and our own optimiser moves the atoms and the cell, with the stress corrected for the finite cutoff."}, "values": {"volume_Å3_per_atom": 19.32, "density_g_per_cm3": 3.34, "formation_energy_eV_per_atom": -0.343, "band_gap_eV": 1.42, "least_direct_gap_eV": 1.42, "magnetic_order": "none"}, "structure": {"cell": {"a": 5.416, "c": 10.538}, "sites": [["Zn", "4a", 0, 0, 0], ["Si", "4b", 0, 0, 0.5], ["P", "8d", 0.2669, 0.25, 0.125]], "relaxed_in": "optB88-vdW", "starting_structure": "a calculated one from the Open Quantum Materials Database", "before_relaxation": {"space_group": "I-42d", "cell": {"a": 5.412, "c": 10.493}, "sites": [["Zn", "4a", 0, 0, 0], ["Si", "4b", 0, 0, 0.5], ["P", "8d", 0.2675, 0.25, 0.125]]}}, "notes_on_the_results": {"notes": ["Relaxed ZnSiP₂: space group I-42d, 8 atoms in the primitive cell, 19.32 Å³ per atom, 3.34 g/cm³", "Neighbours: Zn has 4 P at 2.38 Å [ZnP₄ tetrahedron]. Si has 4 P at 2.27 Å [SiP₄ tetrahedron]. P has 2 Si at 2.27 Å and 2 Zn at 2.38 Å. The shortest Zn–Zn distance is 3.78 Å, Zn–Si 3.78 Å and Si–Si 3.78 Å.", "Formation energy: −0.343 eV per atom, from hcp Zn (space group P6_3/mmc), Si (space group Fd-3m) and black P (space group Cmce; measured enthalpies start from red P or else from white P, which lies higher).", "Magnetism: no moments survive from a start with parallel spins.", "Band gap (optB88-vdW): 1.42 eV, direct, at Γ."]}, "run_times": {"this_calculation": ["VASP, optB88-vdW single point, 2 runs (8 atoms): 23 s (32 k-points, spin-polarised, light settings) and 34 s (147 k-points) on 16 vCPUs (AMD EPYC).", "The learned potential PET-OMat, finite-difference Hessian to precondition DFT's relaxation (8 atoms): 9 s on 4 vCPUs (AMD EPYC).", "VASP, optB88-vdW relaxation (8 atoms, 32 k-points, 3 steps): 43 s on 16 vCPUs (AMD EPYC).", "VASP, optB88-vdW single point with band energies (8 atoms, 75 k-points, bands at 72 k-points): 46 s on 16 vCPUs (Intel Xeon).", "Together these used 40 vCPU-minutes."]}}